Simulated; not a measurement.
{"step": "MoO2(acac)* → MoO(acac)* + O*", "abbreviations": {"acac": "acetylacetonate, C5H7O2"}, "face": "Mo(110)", "about": "Part of a network of reactions for the thermal atomic layer deposition of Mo on itself. The slab was cut from the crystal at rev-vdW-DF2's lattice (a = 3.149 Å), and is 6.7 Å thick, with its lowest 50% of atoms held. In rev-vdW-DF2's tests of this slab with Cl, CO and an adatom, a finer k-mesh than the energies' moved an energy of adsorption by up to 0.03 eV (1.5%), a wider cell (where the site was the same) by 0.02 eV (0.8%), and more held layers by 0.02 eV (0.9%), where the percentages are of those energies' mean size. ", "method": "Plane-wave PAW DFT in our DFT code. rev-vdW-DF2 made the structures and vibrations, from starts that learned potentials proposed, and r²SCAN+rVV10, optB88-vdW and RPBE are single points on those structures. optB88-vdW is close kin to rev-vdW-DF2, so their agreement shows little, and RPBE has no dispersion, so it binds large fragments too weakly. A star marks what is adsorbed. Each fragment is alone in its cell on a clean face, where a film that grows is crowded and rough. Energies are electronic, with no zero-point energy unless they say so. The slab is Mo100, with its lowest 50 atoms held, in a cell of 1.75 nm² by 25 Å, with a dipole correction. Its k-mesh is 2×2 shifted for structures and 3×3 for energies, which are extrapolated from a Gaussian smearing of 0.2 eV. Each energy had a search for lower electronic states. rev-vdW-DF2's also tested for a magnet, and the other methods have spin only where it found one. Wavenumbers are with the slab held still, so by the reduced mass the stretch of a bond to one of its atoms is too low, by up to about half where that atom is much the lighter. Reactants and products are each at their lowest found, and apart, from runs that aren't among those timed here. Atoms count as bonded within 1.22 times the sum of their covalent radii plus 0.1 Å, and hollows of different stacking aren't told apart.", "search": "The learned potential PET-MAD began 18 scans and 40 guesses with the bonds half made, and refined the lowest, which it also tried at 24 other places. Another learned potential climbed from 32 copies of the lowest tops. DFT tried 3 of the lowest paths, and a lower one may exist. Moves between sites and conformers are taken to be faster than the step. One calculator jumped between all these structures, which is the likely cause of any warning on its trajectory's energy.", "known_errors": ["Against 15 barriers of small molecules on Ru, Rh, Ir and NiAl, derived from measurements (three are those of functionals that match molecular beams, one of them RPBE), the mean absolute error was 0.41 eV (46% of the mean size) in rev-vdW-DF2, 0.50 (55%) in r²SCAN+rVV10, 0.35 (39%) in optB88-vdW and 0.16 (18%) in RPBE. On average rev-vdW-DF2 put the 7 from the gas 0.56 eV (77%) too low, the 5 splittings on the surface 0.29 eV (31%) too low and the 3 recombinations 0.28 eV (22%) too high. In rev-vdW-DF2, 29 differences between them of over 0.2 eV (0.87 on average) were 58% off, and 86% had the right sign. So rev-vdW-DF2 missed our pass mark (0.2 eV and 25%, with differences under 50% off and 85% right in sign). RPBE met it. Trends between faces are barely tested. No measured case had a halogen, a precursor or a large ligand, or was on Mo or a silicide.", "In all 26 whole reactions that were checked against tabulated enthalpies (of metal halides, carbonyls and RuO₄), all four methods put the way from the gaseous precursor to the film too far uphill, by a mean 1.6 to 1.9 eV a molecule (47% to 57% of the mean size). Their spread doesn't show this error, and how it's shared among the steps is unknown.", "A random 162 steps were searched again on PET-MAD alone, about three times as hard and from another seed. In rev-vdW-DF2 its top was over 0.1 eV lower (about 14% of a typical barrier) in 24, and that much higher in 11. Only 10 of the lower ones were converged saddles that lead to the products, and those were at most 0.5 eV lower.", "As a test of the program alone, VASP made r²SCAN+rVV10 single points on the same structures for 1099 steps of smaller fragments without spin. Its barriers differed from our DFT code's by a mean 0.004 eV (0.6% of their mean size), and by at most 0.03."], "outcome": "The top is a saddle that was converged on DFT's forces, with a negative curvature along its mode. DFT relaxations from its two sides gave the structures before and after it. Those could stop at 0.05 eV/Å, so either may be a shelf and no true minimum.", "top_above_the_reactants_eV": {"rev-vdW-DF2": 0.22, "r²SCAN+rVV10": 0.3, "optB88-vdW": 0.12, "RPBE": -0.18, "range": "0.48 eV, 234% of their mean size (0.18 eV without RPBE)"}, "reaction_energy_eV": {"rev-vdW-DF2": -0.91, "r²SCAN+rVV10": -0.95, "optB88-vdW": -1.0, "RPBE": -1.32, "range": "0.41 eV, 39% of their mean size (0.09 eV without RPBE)", "signs": "agree"}, "rates": {"about": "By transition-state theory, at kT/h over the highest in free energy of the top and the two sides, with no tunnelling, diffusion or count of equivalent paths. Where two fragments meet, a constant is per site, and is to be multiplied by both coverages. The adsorbate's atoms vibrate harmonically on a rigid slab, with imaginary modes and those under 50 cm⁻¹ raised to that, which understates the entropy of what is loosely bound.", "°C": [200, 300, 400], "forward": {"rev-vdW-DF2_zero_point_change_to_the_top_eV": 0.03, "rev-vdW-DF2_prefactor_over_the_top_at_300_°C_per_s": "1.3e+13", "log10_rate_constant_per_s": {"rev-vdW-DF2": [10.4, 10.9, 11.3], "r²SCAN+rVV10": [9.6, 10.2, 10.7], "optB88-vdW": [11.5, 11.8, 12.0], "RPBE": [13.0, 13.1, 13.1], "range": [3.4, 2.9, 2.4], "range_without_RPBE": [1.9, 1.6, 1.3]}}, "backward": {"rev-vdW-DF2_zero_point_change_to_the_top_eV": 0.0, "rev-vdW-DF2_prefactor_over_the_top_at_300_°C_per_s": "4.2e+12", "log10_rate_constant_per_s": {"rev-vdW-DF2": [0.5, 2.6, 4.1], "r²SCAN+rVV10": [-0.8, 1.6, 3.2], "optB88-vdW": [0.6, 2.7, 4.2], "RPBE": [-1.3, 1.2, 2.9], "range": [1.9, 1.5, 1.3], "range_without_RPBE": [1.4, 1.1, 1.0]}}}, "in_rev-vdW-DF2": {"apart": {"MoO2(acac)*": "Mo to 4 Mo; H to 1 Mo (×2); C to 2 Mo (×2); O to 1 Mo (×2); C to 1 Mo (×2); O to 3 Mo (×2)", "MoO(acac)*": "Mo to 4 Mo; C to 1 Mo (×2); O to 3 Mo (×2); C to 2 Mo", "O*": "O to 3 Mo"}, "along_the_path": {"before": {"eV_against_the_top_on_the_structures_mesh": -0.14, "parting_Mo1–O17_Å": 2.15, "bonded": "Mo to 4 Mo; C to 1 Mo (×2); H to 1 Mo; C to 2 Mo; O to 1 Mo; O to 2 Mo; O to 3 Mo"}, "top": {"eV_against_the_top_on_the_structures_mesh": 0.0, "parting_Mo1–O17_Å": 2.63, "bonded": "Mo to 4 Mo; C to 1 Mo (×2); H to 1 Mo; C to 2 Mo; O to 1 Mo; O to 2 Mo; O to 3 Mo"}, "after": {"eV_against_the_top_on_the_structures_mesh": -0.02, "parting_Mo1–O17_Å": 2.89, "bonded": "Mo to 4 Mo; C to 1 Mo (×2); H to 1 Mo; C to 2 Mo; O to 1 Mo; O to 2 Mo; O to 3 Mo"}}, "at_the_top": {"bonds_to_the_slab_Å": {"Mo1–Mo(s)": [2.37, 2.72, 2.93, 3.16], "C2–Mo(s)": [2.57], "H3–Mo(s)": [2.05], "C6–Mo(s)": [2.45, 2.52], "O7–Mo(s)": [2.15], "C8–Mo(s)": [2.36], "O16–Mo(s)": [2.07, 2.21], "O17–Mo(s)": [2.02, 2.05, 2.14]}, "own_bonds_Å": {"C2–H3": 1.15, "C2–C6": 1.51, "Mo1–O7": 2.1, "C6–O7": 1.41, "C6–C8": 1.48, "C8–C10": 1.41, "C10–C11": 1.5, "Mo1–O15": 2.0, "C10–O15": 1.3, "Mo1–O16": 1.93}, "bader_charge_e": -2.2, "bader_charges_e": {"Mo1": 1.24, "C2": -0.04, "C6": 0.25, "O7": -1.07, "C8": -0.19, "C10": 0.69, "C11": 0.02, "O15": -1.13, "O16": -1.07, "O17": -1.07}, "work_function_eV": {"clean": 4.84, "with_it": 4.3}, "d_band_centre_of_the_bonded_atoms_when_clean_eV": -0.2, "largest_move_of_a_slab_atom_Å": 0.21, "wavenumbers_cm-1": "42i 72 90 109 141 159 198 209 213 253 257 261 289 311 325 335 347 395 418 433 483 489 549 560 576 642 742 817 899 938 990 996 1025 1057 1149 1195 1298 1341 1354 1371 1404 1410 1460 1511 2334 2919 2956 2981 3041 3043 3057", "structure_Å": "Mo1 0.00 0.00 1.99; C2 -4.11 1.46 2.67; H3 -4.57 2.23 1.95; H4 -3.66 2.12 3.43; H5 -4.96 0.91 3.09; C6 -3.04 0.54 2.12; O7 -1.76 1.11 2.25; C8 -3.18 -0.88 2.51; H9 -4.20 -1.21 2.72; C10 -2.17 -1.67 3.09; C11 -2.48 -3.01 3.68; H12 -3.54 -3.27 3.57; H13 -1.87 -3.78 3.19; H14 -2.20 -3.01 4.75; O15 -0.93 -1.30 3.20; O16 1.90 0.21 1.76; O17 0.26 2.52 1.31; Mo(s) -1.31 1.58 0.20; Mo(s) -0.45 -1.11 -0.05; Mo(s) 1.53 1.54 0.03; Mo(s) 2.38 -1.02 0.17; Mo(s) -4.04 1.51 0.10; Mo(s) -3.15 -1.04 0.15; Mo(s) 0.48 4.10 0.07"}}, "notes": ["Whatever has over nine atoms other than H is in a wider cell than the rest. Each energy is taken against its own cell's clean slab.", "In RPBE the top lies below the reactants or the products, so the barrier is only the rise to the higher of those."], "run_times": ["a search for a fragment's poses with the learned potential PET-MAD (117 atoms): 1,458 s on 16 vCPUs (Intel Xeon).", "a search for a step's saddles with the learned potential PET-MAD (117 atoms): 1,055 s on 16 vCPUs (AMD EPYC).", "rev-vdW-DF2 search for a saddle and its ends in our DFT code, with the learned potential PET-MAD choosing the steps (117 atoms): 1,464 s on 16 vCPUs (AMD EPYC).", "rev-vdW-DF2 relaxation of a slab in our DFT code (100 atoms): 112 s on 16 vCPUs (AMD EPYC).", "rev-vdW-DF2 single point on a slab in our DFT code, with a search for lower electronic states, 3 runs (100 to 117 atoms): 64 to 1,266 s each on 16 vCPUs (AMD EPYC, Intel Xeon).", "r²SCAN+rVV10 single point on a slab in our DFT code, with a search for lower electronic states, 2 runs (100 to 117 atoms): 253 to 1,646 s each on 16 vCPUs (AMD EPYC, Intel Xeon).", "optB88-vdW single point on a slab in our DFT code, with a search for lower electronic states, 2 runs (100 to 117 atoms): 78 to 283 s each on 16 vCPUs (AMD EPYC).", "RPBE single point on a slab in our DFT code, with a search for lower electronic states, 2 runs (100 to 117 atoms): 63 to 143 s each on 16 vCPUs (AMD EPYC, Intel Xeon).", "searches for saddles and their ends with a learned potential, and not DFT (117 atoms): 27 s on one shared H100.", "rev-vdW-DF2 force constants of an adsorbate by finite differences in our DFT code, 3 runs (117 atoms): 1,011 to 1,281 s each on 16 vCPUs (AMD EPYC)."]}